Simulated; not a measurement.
{"formula": "CaB4O7", "space_group": "P2_1/c", "property": "relaxed structure and ground state", "method": {"name": "vdW-DF3-opt2", "program": "VASP 6.6.1", "in_general": "The crystal is relaxed with density functional theory in VASP, a plane-wave PAW code, using vdW-DF3-opt2, a nonlocal van der Waals functional, with spin. DFT starts from a learned potential's guess (PET-MAD or PET-OMat) where that lies near the starting structure, and from the starting structure too where the guess goes far. A few collinear magnetic orders are tried wherever a moment survives, and the relaxation keeps the starting symmetry unless such an order lowers it. All this is at 0 K, for perfectly ordered crystals, without zero-point energy, spin–orbit coupling or a Hubbard U. VASP gives the energies, forces and stresses, and our own optimiser moves the atoms and the cell, with the stress corrected for the finite cutoff."}, "values": {"volume_Å3_per_atom": 9.82, "density_g_per_cm3": 2.75, "formation_energy_eV_per_atom": -2.77, "band_gap_eV": 5.67, "least_direct_gap_eV": 5.67, "magnetic_order": "none"}, "structure": {"cell": {"a": 7.78, "b": 9.887, "c": 14.406, "beta": 121.67}, "sites": [["Ca", "4e", 0.0163, 0.1185, 0.3473], ["Ca", "4e", 0.3636, 0.081, 0.0667], ["B", "4e", 0.0828, 0.5678, 0.6799], ["B", "4e", 0.122, 0.709, 0.548], ["B", "4e", 0.2233, 0.1063, 0.8018], ["B", "4e", 0.2285, 0.1803, 0.2104], ["B", "4e", 0.2748, 0.6723, 0.8663], ["B", "4e", 0.291, 0.5853, 0.0339], ["B", "4e", 0.3062, 0.1063, 0.6544], ["B", "4e", 0.4358, 0.7062, 0.5403], ["O", "4e", 0.0137, 0.1469, 0.9285], ["O", "4e", 0.0707, 0.0222, 0.8012], ["O", "4e", 0.1192, 0.6523, 0.0413], ["O", "4e", 0.1508, 0.2508, 0.2622], ["O", "4e", 0.2011, 0.0482, 0.1781], ["O", "4e", 0.2182, 0.5759, 0.9144], ["O", "4e", 0.2184, 0.6702, 0.7588], ["O", "4e", 0.2567, 0.6356, 0.5362], ["O", "4e", 0.2718, 0.0347, 0.725], ["O", "4e", 0.3133, 0.0545, 0.5697], ["O", "4e", 0.3241, 0.2469, 0.6658], ["O", "4e", 0.3864, 0.718, 0.4257], ["O", "4e", 0.3997, 0.1082, 0.9115], ["O", "4e", 0.4696, 0.6655, 0.0921]], "relaxed_in": "vdW-DF3-opt2", "starting_structure": "a measured one from the Crystallography Open Database", "before_relaxation": {"space_group": "P2_1/c", "cell": {"a": 7.85, "b": 9.95, "c": 14.381, "beta": 120.96}, "sites": [["Ca", "4e", 0.0176, 0.1179, 0.3476], ["Ca", "4e", 0.3633, 0.0809, 0.0667], ["B", "4e", 0.083, 0.568, 0.681], ["B", "4e", 0.131, 0.709, 0.551], ["B", "4e", 0.221, 0.108, 0.802], ["B", "4e", 0.224, 0.18, 0.208], ["B", "4e", 0.278, 0.673, 0.869], ["B", "4e", 0.29, 0.586, 0.035], ["B", "4e", 0.303, 0.106, 0.654], ["B", "4e", 0.436, 0.707, 0.541], ["O", "4e", 0.008, 0.147, 0.926], ["O", "4e", 0.069, 0.025, 0.802], ["O", "4e", 0.121, 0.654, 0.044], ["O", "4e", 0.149, 0.25, 0.261], ["O", "4e", 0.197, 0.049, 0.178], ["O", "4e", 0.219, 0.577, 0.916], ["O", "4e", 0.221, 0.668, 0.761], ["O", "4e", 0.259, 0.637, 0.538], ["O", "4e", 0.272, 0.037, 0.725], ["O", "4e", 0.31, 0.054, 0.57], ["O", "4e", 0.317, 0.248, 0.663], ["O", "4e", 0.386, 0.719, 0.426], ["O", "4e", 0.397, 0.11, 0.912], ["O", "4e", 0.471, 0.665, 0.093]]}}, "measured": ["The calculation began from the structure of COD 1531019 (Zayakina and Brovkin, Kristallografiya, 1977)."], "notes_on_the_results": {"notes": ["Relaxed CaB₄O₇: space group P2_1/c, 96 atoms in the primitive cell, 9.82 Å³ per atom, 2.75 g/cm³", "Neighbours: Ca1 has 8 O at 2.33 to 2.87 Å. Ca2 has 8 O (7 at 2.26 to 2.53 and 1 at 3.07 Å) [1 more O at 3.32 Å]. B1, B3, B6 and B8 have 4 O at 1.43 to 1.55 Å. B2, B4, B5 and B7 have 3 O at 1.35 to 1.41 Å. O1 and O13 have 2 B at 1.41 to 1.54 Å (116 to 128° apart) and 2 Ca at 2.41 to 2.60 Å. O2, O4, O5, O6, O11 and O12 have 2 B at 1.36 to 1.52 Å (118 to 136° apart) and 1 Ca at 2.32 to 2.53 Å. O3 and O8 have 2 B (1 at 1.36 to 1.37 and 1 at 1.53 to 1.55 Å) (117 to 120° apart) and 1 Ca at 2.26 to 2.36 Å. O7 and O10 have 2 B at 1.35 to 1.47 Å (124 to 129° apart) and 1 Ca at 2.67 to 2.87 Å. O9 has 2 B at 1.38 and 1.52 Å (121° apart) and 2 Ca at 2.44 and 3.07 Å. O14 has 2 B at 1.43 Å (109° apart). The shortest Ca–B distance is 2.84 Å and Ca–Ca 3.88 Å.", "Formation energy: −2.770 eV per atom, from fcc Ca (space group Fm-3m), α-rhombohedral B (space group R-3m) and O₂ molecules.", "Magnetism: no moments survive from a start with parallel spins.", "Band gap (vdW-DF3-opt2): 5.67 eV, direct, at Γ."]}, "run_times": {"this_calculation": ["The learned potential PET-MAD, first guess at the structure, which DFT may not use (96 atoms): 63 s on 4 vCPUs (AMD EPYC).", "VASP, vdW-DF3-opt2 single point, 2 runs (96 atoms): 9.8 min (6 k-points, spin-polarised, light settings) and 24 min (24 k-points) on 32 vCPUs (AMD EPYC).", "The learned potential PET-OMat, finite-difference Hessian to precondition DFT's relaxation (96 atoms): 59 s on 4 vCPUs (AMD EPYC).", "VASP, vdW-DF3-opt2 relaxation (96 atoms, 6 k-points, 5 steps): 44 min on 32 vCPUs (AMD EPYC).", "VASP, vdW-DF3-opt2 single point with band energies (96 atoms, 12 k-points, bands at 70 k-points): 80 min on 32 vCPUs (AMD EPYC).", "Together these used 84 vCPU-hours."]}}